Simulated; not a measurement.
{"material": "amorphous SiO₂/largely crystalline HfO₂ with an oxide layer of 75% Nb and 25% Ba", "family": "dipole layers between amorphous silica and largely crystalline hafnia", "design": {"dopant": "Nb", "codopant": "Ba", "share": 25}, "added_cations_1e14_per_cm2": {"Ba": 1.81, "Nb": 5.44}, "method": "Learned potentials made this structure. NEP89 quenched the two films, and PET-MAD relaxed them, and then, with every mass set to 25 u, melted the middle of the stack at 5000 K, held it at 3200 K for 4.5 ps, cooled it to 1400 K in 9 ps and then to 100 K, and relaxed it. r²SCAN at 500 eV (PAW, Γ point, dipole correction) then relaxed it for up to 12 steps, towards 0.12 eV/Å. Atoms tagged 0 stayed where the potentials put them, and those tagged 2 moved as one body. The undoped stacks' and crystalline oxides' values were calculated beforehand in the DFT code, with the same PAW files. A threshold shift is the vacuum step of a blank, which is the same stack with a layer of HfO₂, less this stack's.", "check_against_measurements": "This method missed its check: for six elements, differences between mean shifts were 0.32 V off, where 0.25 was allowed and predicting no change gives 0.44. That supports a large change's direction, and not its size. The other quantities are unchecked. No measured shift was compared for Ba. No measured shift was compared for Nb.", "limits": "There is no silicon channel, gate metal or fixed charge, and the layer was put at the interface by hand. The potentials have no explicit long-range electrostatics. PET-MAD's energies favour large dipoles more than r²SCAN's do, so it probably exaggerates differences between layers. The slab's free faces can set its gap. The melt's height is fixed by an assumed volume for each oxide, which the added thickness mostly repeats.", "note": "This is one small glass. Its step scatters from glass to glass by 0.6 to 1.2 V, depending on the layer, so only the mean of many is a prediction. A state's shares are as the DFT code divides it among the atoms, and another division would give other shares.", "zero_of_the_shifts": "The blank only adds HfO₂ to HfO₂, which should shift nothing, yet its vacuum step lies 0.26 ± 0.05 V from that of the stack with no layer, for an unknown cause. So the zero of these shifts is unsure by about that much, and those from the blank were mostly more negative than the measured ones.", "threshold_shift_of_all_cells_V": {"mean": -0.672, "standard_error": 0.066, "cells": 127, "mean_from_the_stack_with_no_layer": -0.406}, "r2SCAN": {"vacuum_step_hafnia_less_silica_eV": -0.661, "slab_gap_eV": 2.893, "highest_filled_state_shares": {"O": 0.95, "Si": 0.0, "Hf": 0.05, "Ba": 0.0, "Nb": 0.0}, "lowest_empty_state_shares": {"O": 0.31, "Si": 0.01, "Hf": 0.01, "Ba": 0.0, "Nb": 0.67}, "threshold_shift_V": -0.888, "largest_force_left_eV_per_angstrom": 0.09, "dopants": {"Ba": {"effective_coordination_number": 6.2, "oxygen_bond_angstrom": 2.717, "share_of_its_oxygens_on_Si": 0.31, "share_of_its_oxygens_on_Hf": 0.54}, "Nb": {"effective_coordination_number": 4.45, "oxygen_bond_angstrom": 1.903, "share_of_its_oxygens_on_Si": 0.29, "share_of_its_oxygens_on_Hf": 0.5}}, "Si_O_Si_bridges": 42, "oxygens_on_one_Si": 12, "O_O_bonds": 0}, "structure_from_the_learned_potentials": {"cell_angstrom": [10.5, 10.5, 30.0], "elements": "O O Si O O O O O O O Si O O O Si Si O O Si Si O O Si Si O O Si O Si Si O Si Si Si Si Si O Si Si O Si O Si O O O O O Si O O O O O O Si O O O O O O O Si O O Si O O O O O Hf O O Hf O O O O O Hf Hf Hf O Hf O O O O Hf O O O Hf O O Hf Hf O O O O O O O Hf O O O Hf Hf Hf O O O O O O O O Hf O O O Hf Hf Hf O Hf O Hf O O Hf O O O O Hf Hf Hf O O O O O Ba Nb O O Nb O Nb O O Ba O O Nb Nb O O O O O O O Nb", "tags": "0101110100101101000010010111110001110000000001010000111101111101111110002112122122111122222122111122112112122111211221212211211212222112112212211111111111111111111111111", "positions_angstrom": [[8.918, 8.432, 8.539], [3.266, 0.07, 12.305], [9.775, 1.052, 7.305], [8.036, 10.208, 10.293], [9.726, 8.194, 11.073], [5.66, 0.601, 11.21], [4.837, 8.443, 8.137], [1.214, 0.012, 13.684], [6.283, 1.078, 8.753], [0.777, 1.049, 6.718], [6.565, 7.915, 12.15], [5.702, 6.305, 5.709], [10.154, 2.238, 13.943], [4.853, 6.482, 10.13], [7.134, 6.383, 6.581], [1.671, 10.126, 12.191], [3.78, 4.45, 5.454], [2.109, 9.531, 5.593], [1.842, 8.138, 6.434], [5.511, 2.351, 8.107], [8.998, 7.373, 15.606], [2.535, 3.349, 7.407], [4.111, 5.93, 6.104], [7.924, 3.812, 10.578], [6.579, 3.515, 7.884], [1.615, 8.535, 11.846], [0.493, 1.582, 10.029], [1.568, 4.028, 12.507], [0.392, 7.419, 11.903], [8.528, 8.669, 10.092], [4.159, 5.885, 7.728], [8.142, 3.76, 7.607], [2.794, 3.078, 8.977], [4.482, 6.069, 16.957], [1.099, 4.403, 10.994], [0.045, 0.761, 14.533], [8.94, 2.442, 7.006], [2.239, 0.499, 6.291], [9.228, 8.556, 6.948], [8.087, 7.658, 6.179], [5.133, 6.892, 8.572], [8.111, 5.044, 6.581], [3.501, 2.99, 6.143], [4.367, 2.756, 9.176], [4.866, 2.257, 6.633], [0.714, 0.478, 11.194], [2.849, 6.98, 5.786], [6.443, 4.471, 10.65], [3.508, 9.333, 8.466], [3.264, 0.193, 7.572], [6.653, 6.576, 8.123], [2.259, 8.384, 8.004], [5.159, 8.761, 12.11], [0.635, 5.973, 11.108], [0.144, 3.094, 10.601], [4.474, 10.015, 11.362], [0.204, 7.961, 6.491], [2.304, 4.322, 9.903], [7.705, 2.208, 10.727], [6.184, 6.383, 12.45], [4.595, 10.442, 17.788], [3.171, 2.943, 14.549], [8.663, 4.085, 9.117], [6.941, 0.879, 10.234], [3.655, 9.699, 10.011], [8.697, 4.294, 11.95], [5.406, 5.505, 11.328], [1.96, 1.763, 9.391], [0.706, 0.898, 15.998], [9.102, 10.183, 6.696], [2.8, 1.732, 5.36], [9.939, 0.973, 8.925], [10.258, 7.938, 24.213], [1.262, 0.089, 21.064], [1.575, 7.982, 20.736], [6.758, 2.69, 24.215], [2.295, 5.39, 20.316], [1.511, 3.984, 24.587], [3.258, 1.215, 22.826], [7.828, 1.862, 16.937], [10.256, 9.19, 22.629], [3.258, 2.689, 24.213], [4.928, 1.782, 18.579], [0.668, 9.946, 17.536], [5.192, 2.242, 16.62], [6.757, 9.572, 20.502], [8.508, 1.545, 24.64], [3.258, 6.466, 22.828], [6.759, 6.465, 22.827], [8.507, 9.234, 24.587], [8.508, 5.353, 23.114], [7.489, 3.523, 14.688], [10.259, 6.468, 22.824], [1.507, 1.543, 24.638], [3.235, 3.658, 20.526], [10.254, 6.306, 19.901], [9.182, 10.418, 14.287], [10.463, 1.73, 20.53], [3.258, 7.939, 24.214], [5.008, 1.543, 24.639], [9.915, 0.786, 18.715], [7.968, 4.914, 20.196], [10.258, 1.216, 22.827], [1.066, 8.31, 16.15], [5.678, 6.349, 18.133], [5.009, 6.793, 24.639], [6.614, 3.673, 16.636], [6.757, 9.189, 22.631], [10.257, 3.94, 22.633], [8.655, 2.358, 21.015], [6.888, 3.086, 20.6], [5.131, 8.57, 17.957], [6.76, 7.938, 24.214], [0.345, 5.871, 17.363], [10.28, 3.418, 18.953], [5.004, 3.984, 24.588], [8.505, 3.985, 24.589], [3.071, 5.699, 17.652], [6.758, 1.216, 22.827], [5.153, 5.165, 20.985], [8.51, 6.793, 24.64], [5.008, 0.103, 23.114], [4.83, 10.325, 20.952], [0.021, 8.55, 18.776], [3.258, 3.939, 22.629], [1.751, 6.733, 19.017], [6.407, 6.325, 20.004], [1.507, 0.104, 23.112], [5.434, 8.076, 20.029], [5.008, 5.354, 23.115], [5.007, 9.233, 24.588], [8.507, 0.104, 23.114], [6.758, 3.938, 22.631], [1.568, 2.731, 20.93], [2.87, 9.523, 20.329], [1.506, 9.234, 24.585], [8.181, 4.873, 17.384], [3.224, 8.177, 18.78], [3.258, 9.188, 22.63], [10.258, 2.689, 24.215], [9.947, 8.304, 20.649], [1.507, 5.354, 23.115], [1.507, 6.793, 24.639], [2.108, 0.037, 18.674], [4.477, 7.586, 16.335], [7.223, 7.88, 10.654], [7.522, 8.462, 13.308], [1.686, 3.465, 16.857], [8.14, 9.024, 15.082], [6.862, 1.054, 19.478], [6.27, 3.462, 18.654], [2.98, 4.476, 13.682], [3.27, 2.841, 18.68], [0.303, 6.786, 15.469], [8.724, 10.117, 20.963], [4.245, 4.818, 12.244], [4.262, 0.397, 15.166], [4.948, 2.477, 20.665], [9.96, 4.896, 14.822], [8.172, 0.465, 18.006], [9.04, 3.76, 13.797], [9.058, 9.792, 16.757], [7.063, 9.313, 18.446], [6.537, 9.492, 15.734], [7.959, 7.661, 20.542], [5.105, 4.929, 15.997], [2.103, 5.624, 14.844], [0.179, 7.173, 13.491], [9.439, 5.003, 18.746]]}, "structure_after_r2SCAN": {"cell_angstrom": [10.5, 10.5, 30.0], "elements": "O O Si O O O O O O O Si O O O Si Si O O Si Si O O Si Si O O Si O Si Si O Si Si Si Si Si O Si Si O Si O Si O O O O O Si O O O O O O Si O O O O O O O Si O O Si O O O O O Hf O O Hf O O O O O Hf Hf Hf O Hf O O O O Hf O O O Hf O O Hf Hf O O O O O O O Hf O O O Hf Hf Hf O O O O O O O O Hf O O O Hf Hf Hf O Hf O Hf O O Hf O O O O Hf Hf Hf O O O O O Ba Nb O O Nb O Nb O O Ba O O Nb Nb O O O O O O O Nb", "tags": "0101110100101101000010010111110001110000000001010000111101111101111110002112122122111122222122111122112112122111211221212211211212222112112212211111111111111111111111111", "positions_angstrom": [[8.918, 8.432, 8.539], [3.15, 0.013, 12.265], [9.775, 1.052, 7.305], [8.002, 10.224, 10.293], [9.598, 8.16, 11.046], [5.598, 0.582, 11.209], [4.837, 8.443, 8.137], [1.025, -0.139, 13.585], [6.283, 1.078, 8.753], [0.777, 1.049, 6.718], [6.457, 7.884, 12.009], [5.702, 6.305, 5.709], [9.979, 2.14, 13.687], [4.782, 6.463, 10.11], [7.134, 6.383, 6.581], [1.565, 10.034, 12.106], [3.78, 4.45, 5.454], [2.109, 9.531, 5.593], [1.842, 8.138, 6.434], [5.511, 2.351, 8.107], [8.775, 7.275, 15.342], [2.535, 3.349, 7.407], [4.111, 5.93, 6.104], [7.849, 3.824, 10.53], [6.579, 3.515, 7.884], [1.536, 8.458, 11.716], [0.491, 1.594, 10.02], [1.605, 4.203, 12.475], [0.301, 7.349, 11.766], [8.441, 8.676, 10.061], [4.159, 5.885, 7.728], [8.142, 3.76, 7.607], [2.794, 3.078, 8.977], [4.034, 5.941, 16.594], [1.106, 4.424, 10.973], [-0.21, 0.656, 14.312], [8.94, 2.442, 7.006], [2.239, 0.499, 6.291], [9.228, 8.556, 6.948], [8.087, 7.658, 6.179], [5.133, 6.892, 8.572], [8.111, 5.044, 6.581], [3.501, 2.99, 6.143], [4.367, 2.756, 9.176], [4.866, 2.257, 6.633], [0.663, 0.436, 11.126], [2.849, 6.98, 5.786], [6.364, 4.458, 10.549], [3.508, 9.333, 8.466], [3.264, 0.193, 7.572], [6.653, 6.576, 8.123], [2.259, 8.384, 8.004], [5.041, 8.713, 12.055], [0.538, 5.962, 10.914], [0.157, 3.088, 10.617], [4.401, 10.003, 11.349], [0.204, 7.961, 6.491], [2.302, 4.328, 9.868], [7.64, 2.221, 10.746], [6.139, 6.353, 12.358], [4.259, 10.306, 17.435], [2.886, 2.804, 14.402], [8.663, 4.085, 9.117], [6.895, 0.881, 10.254], [3.602, 9.717, 9.992], [8.619, 4.358, 11.864], [5.318, 5.444, 11.293], [1.962, 1.761, 9.384], [0.383, 0.827, 15.8], [9.102, 10.183, 6.696], [2.8, 1.732, 5.36], [9.939, 0.973, 8.925], [9.828, 7.798, 23.844], [0.817, -0.062, 20.706], [1.169, 7.846, 20.433], [6.327, 2.55, 23.846], [1.797, 5.248, 20.077], [1.08, 3.843, 24.218], [2.827, 1.074, 22.457], [7.485, 1.801, 16.725], [9.826, 9.049, 22.26], [2.827, 2.548, 23.844], [4.515, 1.652, 18.262], [0.348, 9.853, 17.288], [4.859, 2.134, 16.304], [6.341, 9.395, 20.146], [8.078, 1.404, 24.271], [2.827, 6.325, 22.459], [6.328, 6.324, 22.458], [8.076, 9.093, 24.218], [8.078, 5.212, 22.746], [7.238, 3.408, 14.457], [9.828, 6.327, 22.455], [1.076, 1.402, 24.269], [2.83, 3.55, 20.161], [9.832, 6.201, 19.608], [8.925, 10.347, 14.088], [10.074, 1.62, 20.246], [2.828, 7.799, 23.846], [4.577, 1.402, 24.27], [9.591, 0.689, 18.438], [7.571, 4.768, 19.912], [9.827, 1.076, 22.458], [0.82, 8.225, 15.945], [5.322, 6.163, 17.67], [4.578, 6.652, 24.27], [6.247, 3.56, 16.346], [6.326, 9.048, 22.262], [9.826, 3.8, 22.264], [8.228, 2.204, 20.674], [6.473, 2.936, 20.283], [4.759, 8.435, 17.569], [6.329, 7.797, 23.845], [0.01, 5.772, 17.141], [9.866, 3.312, 18.662], [4.573, 3.843, 24.219], [8.074, 3.844, 24.22], [2.728, 5.539, 17.448], [6.328, 1.075, 22.459], [4.721, 5.044, 20.591], [8.08, 6.652, 24.271], [4.577, -0.038, 22.746], [4.417, 10.15, 20.575], [-0.339, 8.434, 18.469], [2.827, 3.799, 22.261], [1.373, 6.608, 18.745], [6.007, 6.142, 19.589], [1.076, -0.037, 22.743], [5.062, 7.894, 19.594], [4.577, 5.213, 22.746], [4.576, 9.093, 24.219], [8.076, -0.036, 22.746], [6.327, 3.798, 22.263], [1.205, 2.572, 20.582], [2.469, 9.381, 20.017], [1.075, 9.093, 24.217], [7.782, 4.8, 17.099], [2.836, 8.068, 18.462], [2.827, 9.047, 22.261], [9.827, 2.548, 23.846], [9.536, 8.167, 20.319], [1.076, 5.213, 22.746], [1.076, 6.652, 24.271], [1.807, -0.03, 18.372], [3.998, 7.453, 15.985], [7.071, 7.913, 10.491], [7.48, 8.465, 13.065], [1.201, 3.324, 16.574], [7.891, 8.914, 14.908], [6.423, 0.934, 19.161], [5.865, 3.357, 18.338], [3.014, 4.45, 13.782], [2.885, 2.741, 18.314], [0.106, 6.674, 15.277], [8.298, 9.978, 20.562], [4.232, 4.714, 12.238], [3.91, 0.259, 14.915], [4.52, 2.337, 20.328], [9.734, 4.765, 14.711], [7.816, 0.389, 17.796], [8.844, 3.659, 13.644], [8.719, 9.72, 16.54], [6.701, 9.212, 18.107], [6.203, 9.211, 15.463], [7.533, 7.508, 20.182], [4.566, 4.818, 15.505], [1.867, 5.518, 14.822], [0.083, 7.047, 13.332], [9.04, 4.899, 18.469]]}, "run_times": ["melt and quench of 2 cells with the learned potential PET-MAD, 64 runs (169 atoms): 2,236 to 5,344 s each on 4 vCPUs (AMD EPYC, Intel Xeon).", "r²SCAN relaxation, 127 runs (169 atoms): 127 to 1,087 s each on 16 vCPUs (AMD EPYC, Intel Xeon).", "HSE06 single point, 4 runs (169 atoms): 777 to 958 s each on 16 vCPUs (Intel Xeon)."]}